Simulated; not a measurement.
{"formula": "CaMg(CO3)2", "space_group": "R-3", "property": "doping limits", "method": {"name": "r²SCAN supercells of the charged native defects, at one k-point, corrected for their size, and set against HSE06's band edges", "program": "VASP 6.6.1, with our DFT code for the band edges and the permittivity, and pydefect 0.10.1 for the correction", "known_error": "Where two crystals' limits differed by 0.75 eV or more, the one with the lower value had reached the higher measured carrier density in 26 of 26 p-type pairs, mostly against three oxides, and 36 of 47 n-type ones, and in wide gaps the limits can be too hopeful by 0.7 eV or more."}, "notes": ["A limit is the Fermi level at which the first of these native defects costs nothing, and says nothing of whether a dopant dissolves or is shallow.", "The remaining notes are on the crystal's structure and ground state.", "The gap in r²SCAN is typically 20 to 30% too narrow, by our tests."], "caution": "Some of these results are doubtful; see the notes after them.", "structure": {"cell": {"a": 4.81, "c": 15.937}, "sites": [["Ca", "3a", 0, 0, 0], ["Mg", "3b", 0, 0, 0.5], ["C", "6c", 0, 0, 0.2427], ["O", "18f", 0.0342, 0.2826, 0.2437]], "relaxed_in": "r²SCAN", "starting_structure": "a measured one from the Crystallography Open Database"}, "values": {"host_band_gap_eV": 7.21, "p_type_limit_above_valence_band_eV": 0.56, "n_type_limit_below_conduction_band_eV": 2.11, "growth_for_these_limits": "the best for each doping", "are_only_lower_bounds": true}, "ground_state": {"method": "r²SCAN", "program": "our DFT code", "energy_above_hull_meV_per_atom": 0, "magnetic_order": "none"}, "notes_on_the_results": {"notes": ["The limits are from vacancies of Ca, Mg, C and O; the vacancy of a whole CO₃ ion; interstitial Ca, Mg, C and O; the antisites O on Ca, O on Mg, O on C, Ca on O, Mg on O and C on O. Net charges are in brackets, with any spin. With its electrons paired, each is taken at its usual charges, or, if it has none, at growing charges of both signs, up to one that is too great for it, and beyond 4 only as far as its ions' full charges lead. Unpaired electrons are tried where one of those states has a level for them. A listed state needn't be the defect's stable one anywhere in the gap, and at a high charge may include carriers that the host traps beside it. No molecular ion was calculated as an interstitial. The supercell has 80 atoms, and its images lie 9.6 Å apart. There, at one mean-value k-point, away from Γ, VASP relaxed 90 defect structures with PBEsol, and then, with r²SCAN, each defect's best at each charge that it held. A relaxation stops, often at its first step in the second functional, once it is predicted to gain under 4 meV more in the first or 8 meV in the second, and that gain is counted. One that runs out of steps may have up to 50 meV left. The size correction (after Kumagai and Oba) uses a static permittivity of 6.4 to 8.0 by axis.", "Aligned by the mean electrostatic potential, HSE06's valence-band top lies 0.92 eV below r²SCAN's, and its conduction-band bottom 0.47 eV above r²SCAN's, whose gap is 5.83 eV with the supercell's settings. The chemical potentials are bounded by the crystal's competing phases, calculated in our DFT code with r²SCAN at 0 K, and by O₂ at 1000 K and 1 bar, with free energies from CODATA and the NIST-JANAF tables. Any lower form of its own formula is ignored.", "p-type limit: 0.56 eV, counted from the valence-band top into the gap. With the Fermi level there, the CO₃ vacancy (2+) costs nothing. This is in the growth that favours p-type doping most, with chemical potentials, counted from the elements at 0 K, of −7.03 eV for Ca, −5.86 eV for Mg, −1.89 eV for C and −1.10 eV for O, in equilibrium with O₂ gas at 1000 K and 1 bar, solid MgCO₃ from the Materials Project and solid CO₂ from the Materials Project.", "In that growth, with the Fermi level at the valence-band top, the formation energies, in the order in which the donors would pin it, are −1.11 eV for the CO₃ vacancy (2+), −1.03 eV for the O vacancy (2+), 0.12 eV for interstitial Mg (2+), 0.42 eV for interstitial C (4+), 0.57 eV for C on O (4+), 1.00 eV for Mg on O (4+), 1.93 eV for C on O (3+, spin 1/2), 2.08 eV for interstitial C (3+, spin 1/2), 1.41 eV for interstitial Ca (2+), 2.67 eV for Ca on O (3+, spin 1/2), 2.74 eV for Mg on O (3+, spin 1/2), 1.24 eV for the O vacancy (+, spin 1/2), 3.26 eV for C on O (2+), 3.91 eV for Mg on O (2+), 4.49 eV for Ca on O (2+), 3.41 eV for the CO₃ vacancy (+, spin 1/2), 6.98 eV for O on Mg (2+), 3.66 eV for interstitial Mg (+, spin 1/2), 5.37 eV for C on O (+, spin 1/2), 5.49 eV for O on Mg (+, spin 3/2), 5.61 eV for interstitial Ca (+, spin 1/2), 6.19 eV for O on Ca (+, spin 1/2), 8.04 eV for Mg on O (+, spin 1/2) and 9.32 eV for Ca on O (+, spin 1/2). Where a defect costs more at a greater charge, by these energies it never takes that charge with the Fermi level in the gap. For Ca on O (4+) there is only a rough estimate from PBEsol, by which it would pin the Fermi level later. Around the CO₃ vacancy (2+), its 3 nearest Mg (at first 3.04 Å away) move about 0.25 Å outwards, its 3 nearest Ca (at first 3.12 Å away) move about 0.15 Å outwards, and its 3 nearest C (at first 3.70 Å away) move about 0.1 Å inwards, counted from where the ion's middle was.", "n-type limit: 2.11 eV, counted from the conduction-band bottom into the gap. With the Fermi level there, the Mg vacancy (2−) and the Ca vacancy (2−) cost nothing. This is in the growth that favours n-type doping most, with chemical potentials, counted from the elements at 0 K, of −4.42 eV for Ca, −3.36 eV for Mg, 0.00 eV for C and −2.58 eV for O, in equilibrium with elemental C, solid CaCO₃ from the Materials Project and solid MgO from the Materials Project.", "In that growth, with the Fermi level at the conduction-band bottom, the formation energies, in the order in which the acceptors would pin it, are −4.23 eV for the Mg vacancy (2−), −4.22 eV for the Ca vacancy (2−), −3.66 eV for interstitial O (2−), −6.18 eV for O on Mg (4−), −5.09 eV for O on Ca (4−), −3.24 eV for O on Mg (3−, spin 1/2), −2.22 eV for O on Ca (3−, spin 1/2), −2.82 eV for the C vacancy (4−), −1.54 eV for the C vacancy (3−, spin 1/2), −0.09 eV for O on C (4−), 0.54 eV for C on O (2−), 0.67 eV for O on Mg (2−), 1.45 eV for O on C (3−, spin 1/2), 1.09 eV for O on Ca (2−), 0.67 eV for interstitial O (−, spin 1/2), 1.09 eV for the Mg vacancy (−, spin 1/2), 5.14 eV for Mg on O (4−), 2.98 eV for O on C (2−), 1.71 eV for C on O (−, spin 1/2), 1.80 eV for the Ca vacancy (−, spin 1/2), 5.57 eV for Mg on O (3−, spin 1/2), 6.62 eV for Mg on O (2−), 7.33 eV for Ca on O (2−), 4.78 eV for O on Ca (−, spin 1/2), 4.96 eV for O on Mg (−, spin 1/2), 5.82 eV for O on C (−, spin 1/2), 7.33 eV for Mg on O (−, spin 1/2) and 8.00 eV for Ca on O (−, spin 1/2). For a lower form of O on C (4−) there is only a rough estimate from PBEsol, by which it would pin the Fermi level later. Around the Mg vacancy (2−), its 6 nearest O (at first 2.08 Å away) move about 0.3 Å outwards.", "HSE06 often falls short in a gap this wide. DD-RSH-CAM, a hybrid whose exact exchange follows the crystal's screening in r²SCAN, puts the band edges 10.2 eV apart, by our DFT code and without spin–orbit coupling. In oxides that is often 0.5 eV or more too wide. With its edges in place of HSE06's, the same defects would give a p-type limit of 2.49 eV and an n-type limit of 3.20 eV. That can't be trusted across so large a difference, but the limits from HSE06 are probably too hopeful.", "O on Ca (2+), O on Mg (4+), O on C (2+), O on C (+), C on O (6+) and C on O (5+) are left out, since each doesn't hold that charge here, and takes electrons from the valence band or from distant atoms. O on C (6−), O on C (5−), Ca on O (4−), Ca on O (3−), C on O (4−) and C on O (3−) are left out, since each doesn't hold that charge here, and gives electrons to the conduction band or to distant atoms. O on Mg (3+) is left out, since it gave no energy, so a limit may in truth lie deeper in the gap. Whether a defect holds a charge was tested only in PBEsol or r²SCAN, so a state that is left out might be held with the Fermi level between r²SCAN's band edge and HSE06's. The p-type limit lies beyond r²SCAN's own band edge, so such a state could pin the Fermi level sooner. A hole or an electron in a wide orbital that is made of a band's own states is taken to move with that band's edge from r²SCAN to HSE06. The formation energies above include that change, which is 0.92 eV for O on Ca (+, spin 1/2) and 0.92 eV for the Ca vacancy (−, spin 1/2).", "A self-trapped hole in the perfect crystal, which isn't counted here, costs nothing with the Fermi level 1.05 eV above the valence-band top, so by this method it pins the Fermi level there first."]}, "run_times": {"this_property": ["Our DFT code, r²SCAN single point (10 atoms, 98 k-points): 5 s on 4 vCPUs (AMD EPYC).", "Our DFT code, HSE06 single point with band energies (10 atoms, 4×4×4 k-mesh, bands at 3 k-points): 19 s on 16 vCPUs (AMD EPYC).", "Our DFT code, r²SCAN single point with band energies (10 atoms, 196 k-points, bands at 4 k-points): 6 s on 4 vCPUs (AMD EPYC).", "Our DFT code, r²SCAN DFPT Γ-point phonons, permittivity and Born charges with their ground state (10 atoms, 98 k-points, further k-points of its own for the field's response): 12 s on 16 vCPUs (AMD EPYC).", "pydefect, finite-size charge corrections, 142 runs: 2 to 4 s each on 4 vCPUs, summing to 5.9 min.", "Our DFT code, r²SCAN DFPT permittivity and Born charges with their ground state (10 atoms, 98 k-points, further k-points of its own for the field's response): 5 s on 16 vCPUs (AMD EPYC).", "Our DFT code, RPA@r²SCAN dielectric matrix at one q-point with its ground state (10 atoms, 4 k-points, 955 empty bands, 150 eV screening cutoff): 6 s on 16 vCPUs (AMD EPYC).", "Our DFT code, DD-RSH-CAM single point (10 atoms, 4×4×4 k-mesh): 16 s on 16 vCPUs (AMD EPYC).", "Our DFT code, DD-RSH-CAM's screened stand-in single point with band energies (10 atoms, 4×4×4 k-mesh, bands at 3 k-points): 24 s on 16 vCPUs (AMD EPYC).", "Its runs, timed or not, include those on the perfect crystal, and any on an element, but not those behind its hull of competing phases."]}}